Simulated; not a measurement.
{"formula": "MnAl2O4", "space_group": "Fd-3m", "property": "the elastic constants, and the bulk, shear and Young's moduli", "method": {"name": "small strains, starting from the crystal as relaxed in LDA", "program": "our DFT code", "run_in": "LDA", "as_run": ["Our DFT code strained the relaxed crystal, in LDA."], "in_general": "The cell is strained slightly along each independent direction, its atoms are relaxed, and the elastic constants are read from the stresses, in the ground state's own method and magnetic order. The moduli are Hill's means for a dense polycrystal at 0 K. They say how a perfect crystal gives at first, and nothing of when it yields or breaks. Our DFT code, VASP or ABINIT gives the forces and stresses, and our own scripts fit the constants to them. Outside our DFT code they also relax the atoms, and they correct VASP's stress for its cutoff."}, "notes": ["Our DFT code strained the relaxed crystal, in LDA."], "values": {"bulk_modulus_in_GPa": 209, "shear_modulus_in_GPa": 77, "Young's_modulus_in_GPa": 207}, "structure": {"origin_choice": 2, "cell": {"a": 8.093}, "sites": [["Mn", "8a", 0.125, 0.125, 0.125], ["Al", "16d", 0.5, 0.5, 0.5], ["O", "32e", 0.2655, 0.2655, 0.2655]], "relaxed_in": "LDA", "starting_structure": "a calculated one from the Materials Project"}, "notes_on_the_results": {"notes": ["Elastic constants in GPa (atoms relaxed under strains of about 1%): C₁₁ = 295, C₁₂ = 165, C₄₄ = 87.2.", "A polycrystal, by Hill's mean: bulk modulus 209 GPa, shear modulus 77.5 GPa, Young's modulus 207 GPa, Poisson's ratio 0.33."]}, "run_times": {"this_calculation": ["Our DFT code, LDA relaxation in a fixed cell for the elastic constants, 2 runs (14 atoms, 5×5×5 k-mesh, spin-polarised): 21 s (3 steps) and 22 s (4 steps) on 16 vCPUs (Intel Xeon).", "Our DFT code, LDA relaxation in a fixed cell for the elastic constants (14 atoms, 5×5×5 k-mesh, spin-polarised, 1 step): 6 s on 4 vCPUs (AMD EPYC).", "Together these used 12 vCPU-minutes."]}}